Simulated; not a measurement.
{"formula": "NiSO4·H2O", "space_group": "C2/c", "property": "the elastic constants, and the bulk, shear and Young's moduli", "method": {"name": "small strains, starting from the crystal as relaxed in LDA", "program": "our DFT code", "run_in": "LDA", "as_run": ["Our DFT code strained the relaxed crystal, in LDA."], "by_quantity": ["bulk modulus: LDA, Hill's mean"], "in_general": "The cell is strained slightly along each independent direction, its atoms are relaxed, and the elastic constants are read from the stresses, in the ground state's own method and magnetic order. The moduli are Hill's means for a dense polycrystal at 0 K. They say how a perfect crystal gives at first, and nothing of when it yields or breaks. Our DFT code, VASP or ABINIT gives the forces and stresses, and our own scripts fit the constants to them. Outside our DFT code they also relax the atoms, and they correct VASP's stress for its cutoff."}, "notes": ["Our DFT code strained the relaxed crystal, in LDA."], "values": {"bulk_modulus_in_GPa": 83, "shear_modulus_in_GPa": 39, "Young's_modulus_in_GPa": 100}, "structure": {"cell": {"a": 6.571, "b": 7.566, "c": 7.242, "beta": 117.45}, "sites": [["Ni", "4c", 0.25, 0.25, 0], ["H", "8f", 0.0931, 0.0475, 0.7016], ["S", "4e", 0, 0.4107, 0.25], ["O", "4e", 0, 0.8745, 0.25], ["O", "8f", 0.011, 0.3016, 0.0875], ["O", "8f", 0.2083, 0.4743, 0.8418]], "relaxed_in": "LDA", "starting_structure": "a measured one from the Crystallography Open Database"}, "notes_on_the_results": {"notes": ["Elastic constants in GPa (atoms relaxed under strains of about 1%, x along a and y in the plane of a and b, averaged over magnetic domains): C₁₁ = 217, C₁₂ = 85.0, C₁₃ = 54.5, C₂₂ = 113, C₂₃ = 45.1, C₃₃ = 116, C₄₄ = 42.0, C₅₅ = 50.0, C₆₆ = 27.4, C₁₅ = −35.1, C₂₅ = −11.8, C₃₅ = −10.2, C₄₆ = 5.1.", "A polycrystal, by Hill's mean: bulk modulus 83.1 GPa, shear modulus 38.7 GPa, Young's modulus 100 GPa, Poisson's ratio 0.30."]}, "run_times": {"this_calculation": ["Our DFT code, LDA relaxation in a fixed cell for the elastic constants, 13 runs (36 atoms, 72 k-points, spin-polarised): from 14 s (2 steps) to 69 s (6 steps) on 16 vCPUs, summing to 8.9 min."]}}